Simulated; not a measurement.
{"formula": "BaGa2Si2", "space_group": "Cmcm", "property": "electric field gradients and quadrupole couplings", "method": {"name": "r²SCAN", "program": "dft", "known_error": "In our tests on 74 crystals, 83 quadrupole couplings of various elements lay typically 10% from the measured ones, and within 25% four times in five, though small ones can be far off."}, "notes": ["The gradients are for atoms at rest. Vzz is the tensor's principal value of largest size. A coupling is the size of eQVzz/h, for the isotope's tabulated quadrupole moment Q (Stone, IAEA, INDC(NDS)-0833, 2021)."], "caution": "Some of these results are doubtful; see the notes after them.", "values": {"sites": {"Ba": {"Vzz_1e21_V_per_m2": -2.52, "asymmetry": 0.2, "isotope": "137Ba", "quadrupole_coupling_size_MHz": 14.4, "highest_NQR_line_MHz": 7.24}, "Ga": {"Vzz_1e21_V_per_m2": 2.77, "asymmetry": 0.01, "Vzz_axis": "at 78° to its shortest bond (to Si)", "isotope": "69Ga", "quadrupole_coupling_size_MHz": 11.4, "highest_NQR_line_MHz": 5.72}, "Si": {"Vzz_1e21_V_per_m2": 0.86, "asymmetry": 0.47}}}, "structure": {"cell": {"a": 4.286, "b": 10.74, "c": 9.963}, "sites": [["Ba", "4c", 0, 0.0855, 0.25], ["Ga", "8f", 0, 0.384, 0.0337], ["Si", "8f", 0, 0.2003, 0.629]], "relaxed_in": "r²SCAN", "starting_structure": "a calculated one from the Alexandria database"}, "ground_state": {"method": "r²SCAN", "program": "dft", "energy_above_hull_meV_per_atom": 10, "magnetic_order": "none"}, "notes_on_the_results": {"notes": ["Among the atoms of Ga, Vzz lies along 2 different directions.", "By Löwdin's projections, Ga's p orbital along the axis of Vzz holds 0.68 electrons, and the two across it 0.73 each on average. These counts move charge from anions to cations, so they compare only between sites with like neighbours, and to about 0.03 electron. In our tests an imbalance of under 0.2 electron followed the gradient poorly.", "At Ba and Si, a coarser mesh of k-points may change the gradient by up to a quarter, or by 0.04 × 10²¹ V/m² where it is small."]}, "run_times": {"this_property": ["r²SCAN single point with electric field gradients, 2 runs (10 atoms): 13 s (864 k-points) and 17 s (1,800 k-points) on 16 vCPUs (AMD EPYC).", "r²SCAN single point (10 atoms, 432 k-points): 21 s on 4 vCPUs (AMD EPYC).", "Together these used 9.4 vCPU-minutes."]}}